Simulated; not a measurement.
{"formula": "LiTlNpCl5", "space_group": "C2/c", "property": "magnetic ground state among collinear orders", "method": {"name": "r²SCAN+rVV10", "program": "dft", "known_error": "On compounds of Ce, Yb and the actinides in our tests, it told rightly whether a magnet has a net moment or is an antiferromagnet in 29 of 41, and gave moments to 30 of 43 that have no magnetic order."}, "notes": ["The moments are spins alone, and a site's is that within a sphere whose radius is about 0.4 of its atom's shortest bond.", "The values with spin–orbit coupling rest on a further run, with no atom moved and the spins started along c. All the others leave it out. A small change in an actinide's spin doesn't show that the coupling matters little.", "A partly filled 5f shell has several states in r²SCAN, and a calculation can end in one that is up to 0.1 eV per atom above the lowest, with another gap and another ranking of the magnetic orders.", "The moments on neptunium are the spins alone, without the orbital moment, which opposes the spin and is usually as large or larger. The real moments on neptunium, and their order, may be quite different, or they may vanish.", "r²SCAN puts the filled 5f levels of neptunium too high and the empty ones too low, so the real gap may be much wider than r²SCAN's, as it was by 1.5 to 2 eV in our tests of three dioxides.", "With spin–orbit coupling a gap in r²SCAN+rVV10 is usually too narrow, so it needn't be nearer the real one than the gap without."], "caution": "Some of these results are doubtful; see the notes after them.", "structure": {"cell": {"a": 8.526, "b": 12.101, "c": 9.698, "beta": 109.55}, "sites": [["Li", "4e", 0, 0.3141, 0.25], ["Tl", "4e", 0, 0.6331, 0.25], ["Np", "4a", 0, 0, 0], ["Cl", "4e", 0, 0.8956, 0.25], ["Cl", "8f", 0.1234, 0.1987, 0.1221], ["Cl", "8f", 0.1801, 0.4251, 0.4446]], "relaxed_in": "r²SCAN+rVV10", "starting_structure": "a calculated one from the Alexandria database"}, "values": {"magnetic_order": "antiferromagnetic", "kind_of_order_is_decided_in_this_method": false, "net_moment_μB_per_formula_unit": 0.0, "site_moments_μB": {"Np": [3.68, -3.68]}, "with_spin_orbit": {"sizes_of_spin_moments_μB": {"Np": 3.55}}, "without_it_on_the_same_k_points": {"sizes_of_spin_moments_μB": {"Np": 3.68}}, "list_of_orders": [{"order": "the ground state's order (spins opposed in all of the Np–Np pairs at 4.85 Å and none at 7.40 Å)", "energy_meV_per_magnetic_atom": -0.9}, {"order": "spins opposed in all of the Np–Np pairs at 4.85 Å and all at 7.40 Å", "energy_meV_per_magnetic_atom": -0.9}, {"order": "spins opposed in half of the Np–Np pairs at 4.85 Å and all at 7.40 Å", "energy_meV_per_magnetic_atom": -0.3}, {"order": "spins opposed in half of the Np–Np pairs at 4.85 Å and none at 7.40 Å", "energy_meV_per_magnetic_atom": -0.2}, {"order": "parallel spins", "energy_meV_per_magnetic_atom": 0}]}, "ground_state": {"method": "r²SCAN+rVV10", "program": "dft", "energy_above_hull_meV_per_atom": 80}, "notes_on_the_results": {"notes": ["By their coarse meshes of k-points, the list's energies can be several meV off.", "The lowest orders that were compared lie within 1 meV per magnetic atom of each other, so in this method the crystal would order only below about 10 K, if at all, unless other pairs of spins couple more strongly.", "The magnetic order is undecided, since the lowest states are too close to rank with confidence. One of them has a net moment of 4.0 μB per formula unit, and the values are for another. Spins are opposed in all of the Np–Np pairs at 4.85 Å. The spins form alternating (001) layers, 4.6 Å apart.", "This is the lowest state found from 11 collinear starts. The list's distances and energies, per Np, are from rougher runs with fewer k-points, on the structure relaxed from parallel spins. With the full k-points, and relaxed only where that promised a gain, this state lies 0.5 meV per Np below parallel spins. Relaxing this order promised next to no gain, so its structure is the one to which the parallel start relaxed. The gap depends on the order: in r²SCAN+rVV10 and on the same k-points, another state, with a net moment of 4.0 μB per formula unit, has a gap that is 0.10 eV narrower. The list leaves out further states, from −0.1 up."]}}